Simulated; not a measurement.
{"formula": "Rb2LiDyBr6", "space_group": "Fm-3m", "property": "orbital make-up of the electronic states", "method": {"name": "r²SCAN+rVV10, with Löwdin's projections of the states", "program": "our DFT code", "known_error": "In our tests on 61 crystals, our DFT code and VASP agreed within 0.05 eV on a centre and 1 point on a share nine times in ten, but another choice of orbitals often changes a share by 10 to 60% of itself, and typically moves a centre by 0.1 eV, or by 0.3 for an early metal's d and 0.7 for a metal's p."}, "notes": ["Our DFT code projects the states on free atoms' orbitals, made orthogonal by Löwdin's method, and our own script averages over energy, so counts and shares are approximate.", "A shell's centre is the mean energy of the middle 80% of its filled states, over all its element's atoms, and its marks are the means around their 10% and 90% points. Its count includes its share of the bonds, so a formally empty shell has one too.", "Energies are from the valence-band top, and states are counted down to −17 eV. A shell may have gaps between its marks, so its centre is a mean and needn't be a level. Weight in a distant band can pull a mark far out, and the centre too.", "The shares of the highest filled and the lowest empty state are means over any states that are degenerate with them. Those within 0.3 eV can differ, since a flatter band nearby can outweigh that state.", "The rest of the states lies in shells that aren't named, such as most elements' outer s, or in no orbital, as between the atoms. Most metals' empty p shells aren't projected on, so their neighbours' counts and shares take in part of that weight.", "The d shell of Dy is wide enough to take in part of the neighbours' states, so its weight in the filled states can be too high.", "These states are calculated without spin–orbit coupling, which would split Br 4p and Rb 4p.", "The remaining notes are on the crystal's structure and ground state.", "Dy is calculated as trivalent, with its 4f electrons held in the core, so their moment and levels are left out. Its PAW file is pslibrary's, regenerated with an added f projector that was set by agreement with VASP.", "The gap in r²SCAN+rVV10 is usually too narrow, but the 4f levels that are left out, above all Pr's and Tb's, can really lie inside a wide gap, and make the real one narrower still."], "values": {"filled_shells": {"Rb 4p": {"electrons_per_atom": 6.0, "centre_eV": -9.43, "lower_mark_eV": -9.4, "upper_mark_eV": -9.4}, "Dy 5d": {"electrons_per_atom": 1.8, "centre_eV": null, "lower_mark_eV": null, "upper_mark_eV": -1.2}, "Br 4p": {"electrons_per_atom": 5.6, "centre_eV": -1.31, "lower_mark_eV": -2.5, "upper_mark_eV": -0.4}}, "shares_within_0.3_eV_of_the_valence_band_top_percent": {"Br 4p": 99, "the rest": 1}, "shares_within_0.3_eV_of_the_conduction_band_bottom_percent": {"Dy 5d": 78, "Br 4p": 10, "the rest": 12}, "shares_of_the_highest_filled_state_percent": {"Br 4p": 100}, "shares_of_the_lowest_empty_state_percent": {"Dy 5d": 77, "Br 4p": 10, "the rest": 13}}, "structure": {"cell": {"a": 10.848}, "sites": [["Rb", "8c", 0.25, 0.25, 0.25], ["Li", "4a", 0, 0, 0], ["Dy", "4b", 0.5, 0.5, 0.5], ["Br", "24e", 0.246, 0, 0]], "relaxed_in": "r²SCAN+rVV10", "starting_structure": "a measured one from the Crystallography Open Database"}, "ground_state": {"method": "r²SCAN+rVV10", "program": "our DFT code", "energy_above_hull_meV_per_atom": 11, "magnetic_order_without_4f_moments": "none"}, "notes_on_the_results": {"notes": ["Part of Dy 5d lies far down, among the s bands, which pull its lower mark down to −13.4 eV, and can pull its centre too, which comes out at −3.11 eV, so neither is given as a value.", "The highest energy at which Rb 4p holds most of the states is −9.40 eV, and the next band begins 5.85 eV above that.", "The remaining notes are on the crystal's structure and ground state.", "The crystal's relaxation began in space group I4/mmm with 10 atoms in the primitive cell, and ended within 0.03 Å of the higher symmetry of space group Fm-3m."]}, "run_times": {"this_property": ["Our DFT code, r²SCAN+rVV10 single point with density of states (10 atoms, 4×4×4 k-mesh, 9×9×9 k-mesh for the density of states): 10 s on 16 vCPUs (AMD EPYC)."]}}